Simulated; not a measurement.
{"formula": "PaSeBr", "space_group": "Pmmn", "property": "altermagnetism and spin splitting", "method": {"name": "r²SCAN+rVV10", "program": "dft", "known_error": "Its classing of a given order agreed with a second analysis for all 137 antiferromagnets in our tests, so it is as sure as the calculated order and structure."}, "notes": ["These values belong to the calculated collinear order, which may well not be the real one, and another order would have others.", "The values leave out spin–orbit coupling.", "The remaining notes are on the crystal's structure and ground state.", "Few compounds of Pa have been made, so a missing competing phase is likelier than usual.", "A partly filled 5f shell has several states in r²SCAN, and a calculation can end in one that is up to 0.1 eV per atom above the lowest, with another gap and another ranking of the magnetic orders.", "The moments on protactinium are the spins alone, without the orbital moment, which opposes the spin and is usually as large or larger. The real moments on protactinium, and their order, may be quite different, or they may vanish.", "r²SCAN puts the filled 5f levels of protactinium too high and the empty ones too low, which can close a gap.", "Without a U, r²SCAN+rVV10 can turn an insulating oxide or halide with moments into a metal.", "r²SCAN+rVV10 can give a metal moments that are too large, or that the real one lacks, and can choose the wrong order."], "caution": "The crystal's structure or ground state is in some doubt; see the notes after the results.", "structure": {"origin_choice": 2, "cell": {"a": 3.802, "b": 5.659, "c": 8.33}, "sites": [["Pa", "2a", 0.25, 0.25, 0.13], ["Se", "2b", 0.25, 0.75, 0.1355], ["Br", "2b", 0.25, 0.75, 0.6097]], "relaxed_in": "r²SCAN+rVV10", "starting_structure": "a calculated one from the Alexandria database"}, "values": {"is_altermagnet": false, "largest_spin_moment_within_a_sphere_μB": 1.03}, "ground_state": {"method": "r²SCAN+rVV10", "program": "dft", "energy_above_hull_meV_per_atom": 96, "magnetic_order": "antiferromagnetic"}, "notes_on_the_results": {"notes": ["In the calculated order, spins are parallel out to 3.80 Å, and opposed in half of the Pa–Pa pairs at 4.04 Å and in all at 5.66 Å. The real crystal's pattern can be another.", "It isn't an altermagnet, since a translation takes one spin's atoms to the other's, which makes the two spins' bands the same at every k-point. None of the orders that were searched is one.", "The remaining notes are on the crystal's structure and ground state.", "The crystal's relaxation began in space group P2_1/m with 6 atoms in the primitive cell, and ended within 0.03 Å of the higher symmetry of space group Pmmn.", "In its magnetic order, a distortion strains the crystal by up to 1.1% and shifts atoms by up to 0.06 Å, which is averaged out in the structure that is given."]}}